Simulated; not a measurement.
{"formula": "NaNdCu2F8", "space_group": "I422", "property": "band gap", "method": {"name": "HSE06, without phonons or spin–orbit coupling", "program": "our DFT code", "known_error": "In our tests on 44 magnetic insulators of 3d metals, HSE06 missed the measured gap, mostly an edge of absorption, by 0.7 eV on average, and was usually too wide."}, "notes": ["Whether the gap is direct is judged in the zone of the magnetic cell, which is twice as large as the crystal's primitive cell and folds its bands.", "Real 4f levels can lie within the gap, and absorb light below it.", "Excitations within a partly filled d shell can absorb light far below this gap.", "The remaining notes are on the crystal's structure and ground state.", "Nd is calculated as trivalent, with its 4f electrons held in the core, so their moment and levels are left out. Its PAW file is pslibrary's, regenerated with an added f projector that was set by agreement with VASP.", "r²SCAN can choose the wrong magnetic order, or give one to a crystal that really has none."], "values": {"band_gap_eV": 5.58, "gap_type": "indirect", "least_direct_gap_eV": 5.65, "sizes_of_the_largest_moments_within_atomic_spheres_μB": {"Cu": 0.81}}, "structure": {"cell": {"a": 5.451, "c": 10.431}, "sites": [["Na", "2a", 0, 0, 0], ["Nd", "2b", 0, 0, 0.5], ["Cu", "4d", 0, 0.5, 0.25], ["F", "16k", 0.1723, 0.3199, 0.6239]], "relaxed_in": "r²SCAN", "starting_structure": "a calculated one, made by putting other elements into a structure from the Materials Project or the Crystallography Open Database and relaxing it with the learned potential PET-OMat"}, "ground_state": {"method": "r²SCAN", "program": "our DFT code", "energy_above_hull_meV_per_atom": 4, "band_gap_eV": 2.37, "magnetic_order_without_4f_moments": "antiferromagnetic"}, "run_times": {"this_property": ["Our DFT code, HSE06 single point with band energies (24 atoms, 32 k-points, bands at 1 k-point, spin-polarised): 1.9 min on 16 vCPUs (AMD EPYC)."]}}